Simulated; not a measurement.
{"formula": "YCrBr6", "space_group": "C2", "property": "relaxed structure and formation energy", "method": {"name": "r²SCAN+U+rVV10 (U = 1 eV on Cr)", "program": "dft", "known_error": "On oxides and halides with a U in our tests, it missed measured formation enthalpies by 0.03 eV per atom and volumes by 2% on average. Its competing phases and elements may have used any of our builds. Put on one zero, their energies agreed within 0.13 meV per atom in nine of ten, but about one magnetic run in fifty ended in another state."}, "notes": ["The hull is built from a list of measured and predicted phases of these elements, in the same method. Most of those were relaxed by a learned potential and then loosely by DFT, which in a few left the potential's cell as it was.", "The energies of the metals with a U, and of O₂, F₂ and Cl₂, each have a shift that is fitted to measured formation enthalpies.", "A label such as Br1 counts that element's sites, in the structure's order.", "Through its 6 Br, Y shares edges with 3 Cr. Through its 6 Br, Cr shares edges with 3 Y.", "Our list of phases has no other structure of this formula, so none was compared.", "In our tests on five chlorides and bromides, the gap in r²SCAN with a U was up to 1.5 eV too narrow.", "r²SCAN+U+rVV10 can choose the wrong magnetic order, or give one to a crystal that really has none."], "caution": "Some of these results are doubtful; see the notes after them.", "values": {"formation_energy_eV_per_atom": -1.541, "energy_above_hull_meV_per_atom": 22, "band_gap_eV": 2.1, "gap_is_direct": false, "least_direct_gap_eV": 2.28, "density_g_per_cm3": 4.24, "volume_Å3_per_atom": 30.4, "magnetic_order": "ferromagnetic", "kind_of_order_is_decided_in_this_method": false, "net_moment_μB_per_formula_unit": 3.0, "dimensions_of_bonding": 2, "is_polar": true, "nearest_neighbours_Å": {"Cr–Br": 2.52, "Y–Br": 2.78}, "neighbours": {"Y": "6 Br (4 at 2.78 and 2 at 2.79 Å) [YBr₆ octahedron, angles 81 to 94°]", "Cr": "6 Br (2 at 2.52 and 4 at 2.54 Å) [CrBr₆ octahedron]", "Br1": "1 Cr at 2.52 Å and 1 Y at 2.78 Å", "Br2": "1 Cr at 2.54 Å and 1 Y at 2.78 Å", "Br3": "1 Cr at 2.54 Å and 1 Y at 2.79 Å"}, "shortest_distances_of_other_pairs_Å": {"Y–Cr": 3.86}, "lowest_mixture_of_other_formulas": [{"formula": "CrBr3", "space_group": "R-3", "share_of_atoms": 0.5, "formation_energy_eV_per_atom": -0.996, "structure_is_from": "the Materials Project"}, {"formula": "YBr3", "space_group": "C2/m", "share_of_atoms": 0.5, "formation_energy_eV_per_atom": -2.13, "structure_is_from": "the Materials Project"}], "energy_above_that_mixture_meV_per_atom": 22}, "structure": {"cell": {"a": 6.716, "b": 11.621, "c": 6.613, "beta": 109.57}, "sites": [["Y", "2a", 0, 0, 0], ["Cr", "2a", 0, 0.3326, 0], ["Br", "4c", 0.2266, 0.3319, 0.763], ["Br", "4c", 0.2297, 0.1809, 0.2448], ["Br", "4c", 0.2309, 0.4848, 0.2418]], "relaxed_in": "r²SCAN+U+rVV10 (U = 1 eV on Cr)", "before_relaxation": {"source": "a calculated one from the Open Quantum Materials Database", "space_group": "C2", "cell": {"a": 6.802, "b": 11.797, "c": 6.882, "beta": 109.91}, "sites": [["Y", "2a", 0, 0, 0], ["Cr", "2a", 0, 0.3325, 0], ["Br", "4c", 0.2202, 0.3355, 0.7701], ["Br", "4c", 0.2244, 0.1815, 0.2343], ["Br", "4c", 0.235, 0.48, 0.2338]]}}, "notes_on_the_results": {"notes": ["DFT reaches this structure both by itself and after a learned potential has taken the relaxation's first steps. No distortion of lower symmetry was looked for, except any that an order of spins or orbitals brings, so the crystal may be unstable against one.", "The lowest orders that were compared lie within 1 meV per magnetic atom of each other, so in this method the crystal would order only below about 10 K, if at all, unless other pairs of spins couple more strongly.", "The strongest bonds, judged by their lengths, form layers, and the shortest contact between those is Br–Br at 3.78 Å.", "The formation energy is relative to hcp Y (ferromagnetic in r²SCAN+rVV10, unlike the real metal; the moments lower that metal by about 40 meV per Y atom), Cr's fitted energy and solid Br₂.", "The magnetic order is undecided, since the lowest states are too close to rank with confidence.", "The gap depends on the order: in r²SCAN+U+rVV10 and on the same k-points, another state, with opposed spins and no net moment, has a gap that is 0.20 eV wider.", "Occupations of the d shells' natural orbitals, out of 1 for each spin, with U = 1 eV on Cr: Cr, majority 0.99 × 3, 0.43, 0.42 and minority 0.26, 0.25, 0.07 × 3.", "The band gap is indirect, from the zone-boundary point k = (0, 1, 0) to the zone-boundary point k = (0, 1, 0.5). Both edges of the gap belong to the majority spin. The least direct gap within one spin lies at a point near k = (0.37, 0, −0.37). Here k is in the reciprocal axes of the conventional cell."]}, "run_times": {"relaxation_and_ground_state": ["The learned potential PET-OMat, first guess at the structure, which DFT may not use (8 atoms): 9 s on 4 vCPUs (Intel Xeon).", "r²SCAN+U+rVV10 single point, 9 runs: from 11 s (8 atoms, 36 k-points, spin-polarised, light settings) to 55 s (16 atoms, 20 k-points, spin-polarised, light settings) on 4 vCPUs, summing to 4.1 min.", "r²SCAN+U+rVV10 single point, 2 runs (16 atoms, spin-polarised, light settings): 9 s (24 k-points) and 11 s (18 k-points) on 16 vCPUs (AMD EPYC).", "r²SCAN+U+rVV10 relaxation, 6 runs (spin-polarised): from 5 s (8 atoms, 36 k-points, 2 steps) to 17 s (16 atoms, 96 k-points, 2 steps) on 16 vCPUs (AMD EPYC), summing to 68 s.", "r²SCAN+U+rVV10 single point with band energies, 3 runs (8 atoms, 192 k-points, spin-polarised): from 13 s (bands at 41 k-points) to 17 s (bands at 97 k-points) on 16 vCPUs (AMD EPYC), summing to 45 s.", "Together these used 53 vCPU-minutes."]}}